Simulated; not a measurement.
{"material": "amorphous Hf₀.₇Al₀.₃O₁.₃₅N₀.₃₄ on GaN", "family": "amorphous insulators on GaN and silicon carbide", "design": {"channel": "GaN", "host": "Hf", "guest": "Al", "share": 0.3, "nitrogen": 0.2}, "what": "one periodic stack of amorphous Hf₀.₇Al₀.₃O₁.₃₅N₀.₃₄ and GaN(0001), with two interfaces", "formula": "Al13Ga120Hf30H18N137O63", "method": "Quenched from the melt with the learned potential PET-MAD, and partly relaxed in r²SCAN with the channel's inner planes held. The barriers use this stack's line-up, HSE06 edges for the channel, and dielectric-dependent PBE0 edges for the vibrating glass. The channel is two mirrored halves, whose backs are capped with hydrogen and face each other across a gap.", "check_against_measurements": {"summary": "Barriers for holes were compared with 18 photoemission values from three groups, mostly of simple oxides on GaN. A change of insulator within one group's values was 0.63 eV off, against 1.03 eV for predicting no change, but among the metal oxides alone it was hardly better than predicting no change. Barriers for electrons failed the same check (1.6 eV off, no better than no change), and oxynitrides, the interface's own dipole and the other properties are unchecked.", "properties": {"barrier for holes": {"bar": "missed, with an error in a change of 0.63 eV, where 0.5 was allowed and predicting no change gives 1.03", "least_change_taken_as_resolved": "0.65 eV"}}, "failed": {"barrier for electrons": "an error in a change of 1.63 eV, against a bar of 0.50 and 1.60 for predicting no change"}}, "known_limit": "Against 12 measured cases on GaN and SiC, ten of this method's conduction edges were within about 0.8 eV, as often high as low. MgO's was about 3 eV too low, and that of an oxide of Al and Ti 1.5 eV too high. So a change in the barrier for electrons between insulators was no better than predicting none.", "caveats": ["By our own rule, a cell is partly crystallised if its cations' strongest Bragg peak is over half a perfect crystal's. Glassy ones have 0.15 to 0.4 of it, and some lie between.", "The hybrid's gaps of these glasses can miss those of real films by about 2 eV either way. Silica's is 9.9 eV against a measured 8.9 (Afanas'ev and Stesmans, 2000), and MgO's barriers on GaN are 2.3 eV for holes and 0.1 for electrons, against a measured 1.2 and 2.8 (Supardan and colleagues, 2019)."], "against_photoemission": "This very pair wasn't compared. In the check's HfO₂ on GaN, the barrier for holes is 0.31 eV above the median of 2 series of measurements (whose values span 1.3 eV). Nitrogen moves the valence edge, and this design may miss by another amount.", "quench_ps": 13.8, "partly_crystallised": false, "strongest_bragg_peak_of_the_cations": 0.298, "barriers_ev": {"electrons": 2.033, "holes": -0.292}, "r2scan_gap_at_one_k_point_ev": 1.388, "largest_force_left_ev_angstrom": 0.057, "structure_from_learned_potential": {"lattice_angstrom": [[9.567, 5.524, 0.0], [-9.567, 5.524, 0.0], [0.0, 0.0, 45.506]], "sites_fractional": [["Ga", 0.9983, 0.5013, 0.6112], ["Ga", 0.1693, 0.8343, 0.6139], ["Ga", 0.0024, 0.0026, 0.619], ["Ga", 0.165, 0.3382, 0.6186], ["Ga", 0.3373, 0.6693, 0.6161], ["Ga", 0.3363, 0.1699, 0.6151], ["Ga", 0.5024, 0.5044, 0.6161], ["Ga", 0.6703, 0.8418, 0.6157], ["Ga", 0.4973, 0.9976, 0.6168], ["Ga", 0.6677, 0.3361, 0.6139], ["Ga", 0.8321, 0.6656, 0.6146], ["Ga", 0.8365, 0.1728, 0.619], ["N", 0.1706, 0.6672, 0.6009], ["N", 0.3343, 0.003, 0.6018], ["N", 0.168, 0.17, 0.6039], ["N", 0.3342, 0.5005, 0.6031], ["N", 0.502, 0.8371, 0.6017], ["N", 0.4998, 0.3375, 0.6016], ["N", 0.6682, 0.6719, 0.6023], ["N", 0.8393, 0.0076, 0.6038], ["N", 0.6662, 0.1658, 0.6035], ["N", 0.8305, 0.5006, 0.5997], ["N", 0.9998, 0.8354, 0.6031], ["N", 1.0, 0.3336, 0.6017], ["Ga", 0.1681, 0.667, 0.5584], ["Ga", 0.3341, 0.0007, 0.5589], ["Ga", 0.1663, 0.1671, 0.5603], ["Ga", 0.333, 0.4996, 0.5598], ["Ga", 0.5002, 0.834, 0.5592], ["Ga", 0.4997, 0.3341, 0.5589], ["Ga", 0.6666, 0.6673, 0.5592], ["Ga", 0.8348, 0.0017, 0.5602], ["Ga", 0.6671, 0.1659, 0.5599], ["Ga", 0.8325, 0.5, 0.5577], ["Ga", 0.9998, 0.8343, 0.5596], ["Ga", 0.9999, 0.3319, 0.5592], ["N", 0.0, 0.5, 0.5454], ["N", 0.1667, 0.8333, 0.5454], ["N", 0.0, 0.0, 0.5454], ["N", 0.1667, 0.3333, 0.5454], ["N", 0.3333, 0.6667, 0.5454], ["N", 0.3333, 0.1667, 0.5454], ["N", 0.5, 0.5, 0.5454], ["N", 0.6667, 0.8333, 0.5454], ["N", 0.5, 0.0, 0.5454], ["N", 0.6667, 0.3333, 0.5454], ["N", 0.8333, 0.6667, 0.5454], ["N", 0.8333, 0.1667, 0.5454], ["Ga", 0.0, 0.5, 0.5024], ["Ga", 0.1667, 0.8333, 0.5024], ["Ga", 0.0, 0.0, 0.5024], ["Ga", 0.1667, 0.3333, 0.5024], ["Ga", 0.3333, 0.6667, 0.5024], ["Ga", 0.3333, 0.1667, 0.5024], ["Ga", 0.5, 0.5, 0.5024], ["Ga", 0.6667, 0.8333, 0.5024], ["Ga", 0.5, 0.0, 0.5024], ["Ga", 0.6667, 0.3333, 0.5024], ["Ga", 0.8333, 0.6667, 0.5024], ["Ga", 0.8333, 0.1667, 0.5024], ["N", 0.1667, 0.6667, 0.4884], ["N", 0.3333, 1.0, 0.4884], ["N", 0.1667, 0.1667, 0.4884], ["N", 0.3333, 0.5, 0.4884], ["N", 0.5, 0.8333, 0.4884], ["N", 0.5, 0.3333, 0.4884], ["N", 0.6667, 0.6667, 0.4884], ["N", 0.8333, 1.0, 0.4884], ["N", 0.6667, 0.1667, 0.4884], ["N", 0.8333, 0.5, 0.4884], ["N", 0.0, 0.8333, 0.4884], ["N", 1.0, 0.3333, 0.4884], ["Ga", 0.1667, 0.6667, 0.4453], ["Ga", 0.3333, 1.0, 0.4453], ["Ga", 0.1667, 0.1667, 0.4453], ["Ga", 0.3333, 0.5, 0.4453], ["Ga", 0.5, 0.8333, 0.4453], ["Ga", 0.5, 0.3333, 0.4453], ["Ga", 0.6667, 0.6667, 0.4453], ["Ga", 0.8333, 1.0, 0.4453], ["Ga", 0.6667, 0.1667, 0.4453], ["Ga", 0.8333, 0.5, 0.4453], ["Ga", 0.0, 0.8333, 0.4453], ["Ga", 1.0, 0.3333, 0.4453], ["N", 0.0, 0.5, 0.4313], ["N", 0.1667, 0.8333, 0.4313], ["N", 0.0, 0.0, 0.4313], ["N", 0.1667, 0.3333, 0.4313], ["N", 0.3333, 0.6667, 0.4313], ["N", 0.3333, 0.1667, 0.4313], ["N", 0.5, 0.5, 0.4313], ["N", 0.6667, 0.8333, 0.4313], ["N", 0.5, 0.0, 0.4313], ["N", 0.6667, 0.3333, 0.4313], ["N", 0.8333, 0.6667, 0.4313], ["N", 0.8333, 0.1667, 0.4313], ["Ga", 0.0, 0.5, 0.3883], ["Ga", 0.1667, 0.8333, 0.3883], ["Ga", 0.0, 0.0, 0.3883], ["Ga", 0.1667, 0.3333, 0.3883], ["Ga", 0.3333, 0.6667, 0.3883], ["Ga", 0.3333, 0.1667, 0.3883], ["Ga", 0.5, 0.5, 0.3883], ["Ga", 0.6667, 0.8333, 0.3883], ["Ga", 0.5, 0.0, 0.3883], ["Ga", 0.6667, 0.3333, 0.3883], ["Ga", 0.8333, 0.6667, 0.3883], ["Ga", 0.8333, 0.1667, 0.3883], ["N", 0.1667, 0.6667, 0.3742], ["N", 0.3333, 1.0, 0.3742], ["N", 0.1667, 0.1667, 0.3742], ["N", 0.3333, 0.5, 0.3742], ["N", 0.5, 0.8333, 0.3742], ["N", 0.5, 0.3333, 0.3742], ["N", 0.6667, 0.6667, 0.3742], ["N", 0.8333, 1.0, 0.3742], ["N", 0.6667, 0.1667, 0.3742], ["N", 0.8333, 0.5, 0.3742], ["N", 0.0, 0.8333, 0.3742], ["N", 1.0, 0.3333, 0.3742], ["H", 0.3333, 1.0, 0.3518], ["H", 0.1667, 0.1667, 0.3518], ["H", 0.3333, 0.5, 0.3518], ["H", 0.5, 0.8333, 0.3518], ["H", 0.6667, 0.6667, 0.3518], ["H", 0.6667, 0.1667, 0.3518], ["H", 0.8333, 0.5, 0.3518], ["H", 0.0, 0.8333, 0.3518], ["H", 1.0, 0.3333, 0.3518], ["Ga", 0.9988, 0.4955, 0.9967], ["Ga", 0.163, 0.8301, 0.0013], ["Ga", 0.0018, 0.005, 0.0025], ["Ga", 0.1654, 0.3346, 0.0013], ["Ga", 0.3283, 0.6714, 0.9999], ["Ga", 0.3302, 0.1715, 0.9964], ["Ga", 0.4948, 0.5089, 0.9958], ["Ga", 0.6617, 0.8342, 0.0025], ["Ga", 0.5003, 0.0049, 0.9993], ["Ga", 0.6668, 0.3354, 0.0073], ["Ga", 0.8264, 0.6731, 0.9993], ["Ga", 0.8359, 0.1677, 0.0026], ["N", 0.1589, 0.6623, 0.0141], ["N", 0.3308, 0.0043, 0.0116], ["N", 0.1711, 0.1713, 0.0151], ["N", 0.3316, 0.5044, 0.0134], ["N", 0.4937, 0.8367, 0.0147], ["N", 0.4984, 0.3385, 0.0111], ["N", 0.6579, 0.6646, 0.0148], ["N", 0.8321, 0.9992, 0.0153], ["N", 0.6679, 0.1696, 0.0155], ["N", 0.8353, 0.5051, 0.0116], ["N", 0.9983, 0.8341, 0.0147], ["N", 0.9995, 0.3367, 0.0149], ["Ga", 0.1658, 0.6654, 0.057], ["Ga", 0.3331, 0.0011, 0.0561], ["Ga", 0.1678, 0.1675, 0.0575], ["Ga", 0.3339, 0.5011, 0.0565], ["Ga", 0.4986, 0.8334, 0.0573], ["Ga", 0.4972, 0.3342, 0.0568], ["Ga", 0.6651, 0.6657, 0.0571], ["Ga", 0.8334, 0.9994, 0.058], ["Ga", 0.6666, 0.1653, 0.0584], ["Ga", 0.8366, 0.503, 0.057], ["Ga", 0.9998, 0.8333, 0.0573], ["Ga", 0.0006, 0.3347, 0.0574], ["N", 0.0, 0.5, 0.0711], ["N", 0.1667, 0.8333, 0.0711], ["N", 0.0, 0.0, 0.0711], ["N", 0.1667, 0.3333, 0.0711], ["N", 0.3333, 0.6667, 0.0711], ["N", 0.3333, 0.1667, 0.0711], ["N", 0.5, 0.5, 0.0711], ["N", 0.6667, 0.8333, 0.0711], ["N", 0.5, 0.0, 0.0711], ["N", 0.6667, 0.3333, 0.0711], ["N", 0.8333, 0.6667, 0.0711], ["N", 0.8333, 0.1667, 0.0711], ["Ga", 0.0, 0.5, 0.1141], ["Ga", 0.1667, 0.8333, 0.1141], ["Ga", 0.0, 0.0, 0.1141], ["Ga", 0.1667, 0.3333, 0.1141], ["Ga", 0.3333, 0.6667, 0.1141], ["Ga", 0.3333, 0.1667, 0.1141], ["Ga", 0.5, 0.5, 0.1141], ["Ga", 0.6667, 0.8333, 0.1141], ["Ga", 0.5, 0.0, 0.1141], ["Ga", 0.6667, 0.3333, 0.1141], ["Ga", 0.8333, 0.6667, 0.1141], ["Ga", 0.8333, 0.1667, 0.1141], ["N", 0.1667, 0.6667, 0.1282], ["N", 0.3333, 1.0, 0.1282], ["N", 0.1667, 0.1667, 0.1282], ["N", 0.3333, 0.5, 0.1282], ["N", 0.5, 0.8333, 0.1282], ["N", 0.5, 0.3333, 0.1282], ["N", 0.6667, 0.6667, 0.1282], ["N", 0.8333, 1.0, 0.1282], ["N", 0.6667, 0.1667, 0.1282], ["N", 0.8333, 0.5, 0.1282], ["N", 0.0, 0.8333, 0.1282], ["N", 1.0, 0.3333, 0.1282], ["Ga", 0.1667, 0.6667, 0.1712], ["Ga", 0.3333, 1.0, 0.1712], ["Ga", 0.1667, 0.1667, 0.1712], ["Ga", 0.3333, 0.5, 0.1712], ["Ga", 0.5, 0.8333, 0.1712], ["Ga", 0.5, 0.3333, 0.1712], ["Ga", 0.6667, 0.6667, 0.1712], ["Ga", 0.8333, 1.0, 0.1712], ["Ga", 0.6667, 0.1667, 0.1712], ["Ga", 0.8333, 0.5, 0.1712], ["Ga", 0.0, 0.8333, 0.1712], ["Ga", 1.0, 0.3333, 0.1712], ["N", 0.0, 0.5, 0.1853], ["N", 0.1667, 0.8333, 0.1853], ["N", 0.0, 0.0, 0.1853], ["N", 0.1667, 0.3333, 0.1853], ["N", 0.3333, 0.6667, 0.1853], ["N", 0.3333, 0.1667, 0.1853], ["N", 0.5, 0.5, 0.1853], ["N", 0.6667, 0.8333, 0.1853], ["N", 0.5, 0.0, 0.1853], ["N", 0.6667, 0.3333, 0.1853], ["N", 0.8333, 0.6667, 0.1853], ["N", 0.8333, 0.1667, 0.1853], ["Ga", 0.0, 0.5, 0.2283], ["Ga", 0.1667, 0.8333, 0.2283], ["Ga", 0.0, 0.0, 0.2283], ["Ga", 0.1667, 0.3333, 0.2283], ["Ga", 0.3333, 0.6667, 0.2283], ["Ga", 0.3333, 0.1667, 0.2283], ["Ga", 0.5, 0.5, 0.2283], ["Ga", 0.6667, 0.8333, 0.2283], ["Ga", 0.5, 0.0, 0.2283], ["Ga", 0.6667, 0.3333, 0.2283], ["Ga", 0.8333, 0.6667, 0.2283], ["Ga", 0.8333, 0.1667, 0.2283], ["N", 0.1667, 0.6667, 0.2424], ["N", 0.3333, 1.0, 0.2424], ["N", 0.1667, 0.1667, 0.2424], ["N", 0.3333, 0.5, 0.2424], ["N", 0.5, 0.8333, 0.2424], ["N", 0.5, 0.3333, 0.2424], ["N", 0.6667, 0.6667, 0.2424], ["N", 0.8333, 1.0, 0.2424], ["N", 0.6667, 0.1667, 0.2424], ["N", 0.8333, 0.5, 0.2424], ["N", 0.0, 0.8333, 0.2424], ["N", 1.0, 0.3333, 0.2424], ["H", 0.3333, 1.0, 0.2648], ["H", 0.1667, 0.1667, 0.2648], ["H", 0.3333, 0.5, 0.2648], ["H", 0.5, 0.8333, 0.2648], ["H", 0.6667, 0.6667, 0.2648], ["H", 0.6667, 0.1667, 0.2648], ["H", 0.8333, 0.5, 0.2648], ["H", 0.0, 0.8333, 0.2648], ["H", 1.0, 0.3333, 0.2648], ["Al", 0.3613, 0.5839, 0.9364], ["Al", 0.9458, 0.9324, 0.7782], ["O", 0.9046, 0.8211, 0.8095], ["O", 0.4743, 0.7748, 0.7701], ["O", 0.6397, 0.8433, 0.9626], ["N", 0.2853, 0.8976, 0.7219], ["N", 0.4281, 0.2336, 0.7476], ["O", 0.6322, 0.4438, 0.8492], ["O", 0.2996, 0.6696, 0.9593], ["N", 0.8917, 0.5609, 0.7462], ["Hf", 0.4414, 0.2559, 0.86], ["Hf", 0.1327, 0.65, 0.9287], ["O", 0.5018, 0.5725, 0.7347], ["O", 0.851, 0.1652, 0.9625], ["O", 0.4132, 0.9775, 0.7832], ["O", 0.9339, 0.9334, 0.8617], ["O", 0.6915, 0.2895, 0.773], ["O", 0.0019, 0.4646, 0.9544], ["O", 0.5397, 0.5308, 0.6579], ["Hf", 0.1653, 0.1895, 0.8189], ["O", 0.9729, 0.5018, 0.6513], ["Al", 0.6441, 0.9266, 0.7678], ["O", 0.6333, 0.534, 0.7803], ["O", 0.7514, 0.8554, 0.7745], ["O", 0.3108, 0.3325, 0.7109], ["O", 0.0258, 0.0133, 0.66], ["Hf", 0.9263, 0.9111, 0.7004], ["O", 0.9887, 0.715, 0.8523], ["O", 0.3593, 0.3338, 0.8972], ["Hf", 0.3108, 0.768, 0.7941], ["Hf", 0.8215, 0.5612, 0.8799], ["O", 0.672, 0.8565, 0.6562], ["O", 0.9934, 0.7646, 0.6968], ["N", 0.9431, 0.8379, 0.7448], ["O", 0.543, 0.0462, 0.9607], ["O", 0.2265, 0.0737, 0.8505], ["Al", 0.507, 0.1702, 0.6706], ["N", 0.986, 0.702, 0.9085], ["O", 0.2267, 0.5683, 0.7513], ["Hf", 0.6676, 0.7116, 0.933], ["N", 0.0764, 0.2299, 0.9107], ["O", 0.121, 0.62, 0.6949], ["O", 0.8482, 0.0279, 0.7119], ["O", 0.8447, 0.2053, 0.6593], ["Hf", 0.7385, 0.6514, 0.7441], ["O", 0.7966, 0.9122, 0.9155], ["N", 0.8117, 0.7099, 0.9599], ["Hf", 0.4927, 0.3668, 0.9273], ["N", 0.7725, 0.0599, 0.8548], ["O", 0.489, 0.7098, 0.9115], ["N", 0.5872, 0.1788, 0.7053], ["Hf", 0.5479, 0.6995, 0.68], ["N", 0.335, 0.3556, 0.8418], ["O", 0.9448, 0.0787, 0.803], ["Hf", 0.7406, 0.3597, 0.7319], ["O", 0.4881, 0.0903, 0.8604], ["Hf", 0.7468, 0.1201, 0.6994], ["Al", 0.4771, 0.4008, 0.7274], ["Al", 0.9761, 0.7143, 0.814], ["O", 0.0433, 0.0222, 0.9629], ["O", 0.5623, 0.2685, 0.9002], ["Al", 0.6736, 0.4963, 0.672], ["O", 0.8416, 0.402, 0.8824], ["O", 0.146, 0.3109, 0.9614], ["O", 0.1168, 0.0044, 0.9118], ["Hf", 0.4566, 0.0629, 0.7404], ["O", 0.8631, 0.5314, 0.8099], ["N", 0.8842, 0.3129, 0.7139], ["Hf", 0.5339, 0.0686, 0.8191], ["Hf", 0.2014, 0.201, 0.6781], ["O", 0.6079, 0.7293, 0.8382], ["O", 0.1158, 0.0799, 0.7141], ["O", 0.2049, 0.5128, 0.9134], ["O", 0.637, 0.3352, 0.6544], ["N", 0.2221, 0.3141, 0.7814], ["Hf", 0.2293, 0.1836, 0.7508], ["Al", 0.9631, 0.5256, 0.78], ["O", 0.6835, 0.0208, 0.8016], ["Hf", 0.6903, 0.1927, 0.8795], ["Al", 0.4019, 0.6528, 0.7411], ["Hf", 0.208, 0.3781, 0.8789], ["O", 0.4697, 0.9999, 0.6578], ["O", 0.3537, 0.1773, 0.6577], ["Hf", 0.9982, 0.8373, 0.9415], ["O", 0.6666, 0.5528, 0.9074], ["N", 0.6556, 0.4737, 0.7119], ["Al", 0.1562, 0.168, 0.9398], ["O", 0.831, 0.6295, 0.6551], ["O", 0.4065, 0.8498, 0.8333], ["Hf", 0.6539, 0.3984, 0.8047], ["N", 0.0551, 0.2651, 0.8476], ["O", 0.4397, 0.7522, 0.7085], ["N", 0.4828, 0.5272, 0.9532], ["O", 0.1657, 0.8007, 0.6535], ["Hf", 0.0215, 0.3983, 0.6802], ["O", 0.6276, 0.0224, 0.7396], ["O", 0.3725, 0.6893, 0.6561], ["Hf", 0.9095, 0.0748, 0.8876], ["Hf", 0.0928, 0.9037, 0.8742], ["Hf", 0.7773, 0.9004, 0.8275], ["Al", 0.9962, 0.2993, 0.9405], ["Hf", 0.3073, 0.8027, 0.6846], ["O", 0.5732, 0.9836, 0.8999], ["Hf", 0.071, 0.7564, 0.7369], ["O", 0.3413, 0.5898, 0.8636], ["O", 0.1362, 0.0409, 0.7831], ["O", 0.7243, 0.2516, 0.832], ["Hf", 0.8848, 0.2144, 0.8209], ["Hf", 0.4263, 0.5568, 0.8292], ["O", 0.2817, 0.5749, 0.8068], ["Al", 0.0065, 0.6628, 0.6694], ["O", 0.4728, 0.2196, 0.8157], ["O", 0.3336, 0.2116, 0.9544], ["N", 0.1499, 0.337, 0.6603], ["O", 0.8194, 0.1837, 0.911], ["Al", 0.1741, 0.4451, 0.7797], ["O", 0.7221, 0.7457, 0.7047], ["O", 0.2632, 0.7871, 0.8967], ["N", 0.1062, 0.7174, 0.7867], ["Hf", 0.6759, 0.0147, 0.939], ["O", 0.9961, 0.3878, 0.7891], ["O", 0.1327, 0.7894, 0.9604], ["Hf", 0.4302, 0.805, 0.8795]]}, "structure_after_r2scan": {"lattice_angstrom": [[9.567, 5.524, 0.0], [-9.567, 5.524, 0.0], [0.0, 0.0, 45.506]], "sites_fractional": [["Ga", 0.9974, 0.4976, 0.6118], ["Ga", 0.1685, 0.8308, 0.6148], ["Ga", 0.0016, 0.9985, 0.6196], ["Ga", 0.1641, 0.3339, 0.6193], ["Ga", 0.3371, 0.6661, 0.6163], ["Ga", 0.3357, 0.1666, 0.6158], ["Ga", 0.5021, 0.5012, 0.6166], ["Ga", 0.6697, 0.8391, 0.6161], ["Ga", 0.4965, 0.9942, 0.6171], ["Ga", 0.6672, 0.3328, 0.6147], ["Ga", 0.8313, 0.6621, 0.6153], ["Ga", 0.8353, 0.1692, 0.6191], ["N", 0.1698, 0.664, 0.6011], ["N", 0.3331, 0.9996, 0.6021], ["N", 0.1675, 0.1663, 0.6041], ["N", 0.3338, 0.4971, 0.6033], ["N", 0.5017, 0.8344, 0.6017], ["N", 0.4995, 0.3345, 0.6019], ["N", 0.6679, 0.6693, 0.6025], ["N", 0.8391, 0.0045, 0.6038], ["N", 0.6653, 0.1632, 0.6035], ["N", 0.8298, 0.4974, 0.6], ["N", 0.9993, 0.8317, 0.6033], ["N", 0.9995, 0.3306, 0.6019], ["Ga", 0.168, 0.6667, 0.5588], ["Ga", 0.3338, 0.0003, 0.5593], ["Ga", 0.1663, 0.1668, 0.5606], ["Ga", 0.3329, 0.4991, 0.5602], ["Ga", 0.5002, 0.8338, 0.5594], ["Ga", 0.4996, 0.3339, 0.5593], ["Ga", 0.6667, 0.6672, 0.5596], ["Ga", 0.8349, 0.0014, 0.5605], ["Ga", 0.6669, 0.1657, 0.5602], ["Ga", 0.8324, 0.4998, 0.5581], ["Ga", 0.9997, 0.8339, 0.56], ["Ga", 0.0, 0.3317, 0.5595], ["N", 0.0, 0.5, 0.5454], ["N", 0.1667, 0.8333, 0.5454], ["N", 0.0, 0.0, 0.5454], ["N", 0.1667, 0.3333, 0.5454], ["N", 0.3333, 0.6667, 0.5454], ["N", 0.3333, 0.1667, 0.5454], ["N", 0.5, 0.5, 0.5454], ["N", 0.6667, 0.8333, 0.5454], ["N", 0.5, 0.0, 0.5454], ["N", 0.6667, 0.3333, 0.5454], ["N", 0.8333, 0.6667, 0.5454], ["N", 0.8333, 0.1667, 0.5454], ["Ga", 0.0, 0.5, 0.5024], ["Ga", 0.1667, 0.8333, 0.5024], ["Ga", 0.0, 0.0, 0.5024], ["Ga", 0.1667, 0.3333, 0.5024], ["Ga", 0.3333, 0.6667, 0.5024], ["Ga", 0.3333, 0.1667, 0.5024], ["Ga", 0.5, 0.5, 0.5024], ["Ga", 0.6667, 0.8333, 0.5024], ["Ga", 0.5, 0.0, 0.5024], ["Ga", 0.6667, 0.3333, 0.5024], ["Ga", 0.8333, 0.6667, 0.5024], ["Ga", 0.8333, 0.1667, 0.5024], ["N", 0.1667, 0.6667, 0.4884], ["N", 0.3333, 1.0, 0.4884], ["N", 0.1667, 0.1667, 0.4884], ["N", 0.3333, 0.5, 0.4884], ["N", 0.5, 0.8333, 0.4884], ["N", 0.5, 0.3333, 0.4884], ["N", 0.6667, 0.6667, 0.4884], ["N", 0.8333, 1.0, 0.4884], ["N", 0.6667, 0.1667, 0.4884], ["N", 0.8333, 0.5, 0.4884], ["N", 0.0, 0.8333, 0.4884], ["N", 1.0, 0.3333, 0.4884], ["Ga", 0.1667, 0.6667, 0.4453], ["Ga", 0.3333, 1.0, 0.4453], ["Ga", 0.1667, 0.1667, 0.4453], ["Ga", 0.3333, 0.5, 0.4453], ["Ga", 0.5, 0.8333, 0.4453], ["Ga", 0.5, 0.3333, 0.4453], ["Ga", 0.6667, 0.6667, 0.4453], ["Ga", 0.8333, 1.0, 0.4453], ["Ga", 0.6667, 0.1667, 0.4453], ["Ga", 0.8333, 0.5, 0.4453], ["Ga", 0.0, 0.8333, 0.4453], ["Ga", 1.0, 0.3333, 0.4453], ["N", 0.0, 0.5, 0.4313], ["N", 0.1667, 0.8333, 0.4313], ["N", 0.0, 0.0, 0.4313], ["N", 0.1667, 0.3333, 0.4313], ["N", 0.3333, 0.6667, 0.4313], ["N", 0.3333, 0.1667, 0.4313], ["N", 0.5, 0.5, 0.4313], ["N", 0.6667, 0.8333, 0.4313], ["N", 0.5, 0.0, 0.4313], ["N", 0.6667, 0.3333, 0.4313], ["N", 0.8333, 0.6667, 0.4313], ["N", 0.8333, 0.1667, 0.4313], ["Ga", 0.0, 0.5, 0.3883], ["Ga", 0.1667, 0.8333, 0.3883], ["Ga", 0.0, 0.0, 0.3883], ["Ga", 0.1667, 0.3333, 0.3883], ["Ga", 0.3333, 0.6667, 0.3883], ["Ga", 0.3333, 0.1667, 0.3883], ["Ga", 0.5, 0.5, 0.3883], ["Ga", 0.6667, 0.8333, 0.3883], ["Ga", 0.5, 0.0, 0.3883], ["Ga", 0.6667, 0.3333, 0.3883], ["Ga", 0.8333, 0.6667, 0.3883], ["Ga", 0.8333, 0.1667, 0.3883], ["N", 0.1667, 0.6667, 0.3742], ["N", 0.3333, 1.0, 0.3742], ["N", 0.1667, 0.1667, 0.3742], ["N", 0.3333, 0.5, 0.3742], ["N", 0.5, 0.8333, 0.3742], ["N", 0.5, 0.3333, 0.3742], ["N", 0.6667, 0.6667, 0.3742], ["N", 0.8333, 1.0, 0.3742], ["N", 0.6667, 0.1667, 0.3742], ["N", 0.8333, 0.5, 0.3742], ["N", 0.0, 0.8333, 0.3742], ["N", 1.0, 0.3333, 0.3742], ["H", 0.3333, 1.0, 0.3518], ["H", 0.1667, 0.1667, 0.3518], ["H", 0.3333, 0.5, 0.3518], ["H", 0.5, 0.8333, 0.3518], ["H", 0.6667, 0.6667, 0.3518], ["H", 0.6667, 0.1667, 0.3518], ["H", 0.8333, 0.5, 0.3518], ["H", 0.0, 0.8333, 0.3518], ["H", 1.0, 0.3333, 0.3518], ["Ga", 0.0007, 0.4933, 0.9963], ["Ga", 0.1644, 0.8283, 0.0009], ["Ga", 0.0036, 0.0037, 0.0025], ["Ga", 0.1665, 0.3328, 0.0013], ["Ga", 0.3302, 0.6694, 0.9997], ["Ga", 0.3307, 0.169, 0.9966], ["Ga", 0.4963, 0.507, 0.9956], ["Ga", 0.6632, 0.8317, 0.0022], ["Ga", 0.5024, 0.0026, 0.9989], ["Ga", 0.6681, 0.3337, 0.0071], ["Ga", 0.8283, 0.6714, 0.9993], ["Ga", 0.8373, 0.1664, 0.0024], ["N", 0.1606, 0.6608, 0.014], ["N", 0.3327, 0.0024, 0.0117], ["N", 0.1725, 0.1701, 0.0155], ["N", 0.3329, 0.5028, 0.0135], ["N", 0.4954, 0.8349, 0.0147], ["N", 0.4997, 0.3365, 0.0115], ["N", 0.6596, 0.6631, 0.0149], ["N", 0.8333, 0.9975, 0.0154], ["N", 0.6693, 0.1681, 0.0155], ["N", 0.837, 0.5031, 0.012], ["N", 0.0005, 0.8331, 0.0149], ["N", 0.0007, 0.335, 0.015], ["Ga", 0.1658, 0.6652, 0.0567], ["Ga", 0.3332, 0.0009, 0.0558], ["Ga", 0.1679, 0.1675, 0.0574], ["Ga", 0.3339, 0.501, 0.0563], ["Ga", 0.4987, 0.8332, 0.057], ["Ga", 0.4973, 0.3342, 0.0565], ["Ga", 0.6651, 0.6656, 0.0569], ["Ga", 0.8334, 0.9992, 0.0577], ["Ga", 0.6668, 0.1651, 0.0581], ["Ga", 0.8369, 0.503, 0.0567], ["Ga", 0.0002, 0.8333, 0.0571], ["Ga", 0.0008, 0.3346, 0.0572], ["N", 0.0, 0.5, 0.0711], ["N", 0.1667, 0.8333, 0.0711], ["N", 0.0, 0.0, 0.0711], ["N", 0.1667, 0.3333, 0.0711], ["N", 0.3333, 0.6667, 0.0711], ["N", 0.3333, 0.1667, 0.0711], ["N", 0.5, 0.5, 0.0711], ["N", 0.6667, 0.8333, 0.0711], ["N", 0.5, 0.0, 0.0711], ["N", 0.6667, 0.3333, 0.0711], ["N", 0.8333, 0.6667, 0.0711], ["N", 0.8333, 0.1667, 0.0711], ["Ga", 0.0, 0.5, 0.1141], ["Ga", 0.1667, 0.8333, 0.1141], ["Ga", 0.0, 0.0, 0.1141], ["Ga", 0.1667, 0.3333, 0.1141], ["Ga", 0.3333, 0.6667, 0.1141], ["Ga", 0.3333, 0.1667, 0.1141], ["Ga", 0.5, 0.5, 0.1141], ["Ga", 0.6667, 0.8333, 0.1141], ["Ga", 0.5, 0.0, 0.1141], ["Ga", 0.6667, 0.3333, 0.1141], ["Ga", 0.8333, 0.6667, 0.1141], ["Ga", 0.8333, 0.1667, 0.1141], ["N", 0.1667, 0.6667, 0.1282], ["N", 0.3333, 1.0, 0.1282], ["N", 0.1667, 0.1667, 0.1282], ["N", 0.3333, 0.5, 0.1282], ["N", 0.5, 0.8333, 0.1282], ["N", 0.5, 0.3333, 0.1282], ["N", 0.6667, 0.6667, 0.1282], ["N", 0.8333, 1.0, 0.1282], ["N", 0.6667, 0.1667, 0.1282], ["N", 0.8333, 0.5, 0.1282], ["N", 0.0, 0.8333, 0.1282], ["N", 1.0, 0.3333, 0.1282], ["Ga", 0.1667, 0.6667, 0.1712], ["Ga", 0.3333, 1.0, 0.1712], ["Ga", 0.1667, 0.1667, 0.1712], ["Ga", 0.3333, 0.5, 0.1712], ["Ga", 0.5, 0.8333, 0.1712], ["Ga", 0.5, 0.3333, 0.1712], ["Ga", 0.6667, 0.6667, 0.1712], ["Ga", 0.8333, 1.0, 0.1712], ["Ga", 0.6667, 0.1667, 0.1712], ["Ga", 0.8333, 0.5, 0.1712], ["Ga", 0.0, 0.8333, 0.1712], ["Ga", 1.0, 0.3333, 0.1712], ["N", 0.0, 0.5, 0.1853], ["N", 0.1667, 0.8333, 0.1853], ["N", 0.0, 0.0, 0.1853], ["N", 0.1667, 0.3333, 0.1853], ["N", 0.3333, 0.6667, 0.1853], ["N", 0.3333, 0.1667, 0.1853], ["N", 0.5, 0.5, 0.1853], ["N", 0.6667, 0.8333, 0.1853], ["N", 0.5, 0.0, 0.1853], ["N", 0.6667, 0.3333, 0.1853], ["N", 0.8333, 0.6667, 0.1853], ["N", 0.8333, 0.1667, 0.1853], ["Ga", 0.0, 0.5, 0.2283], ["Ga", 0.1667, 0.8333, 0.2283], ["Ga", 0.0, 0.0, 0.2283], ["Ga", 0.1667, 0.3333, 0.2283], ["Ga", 0.3333, 0.6667, 0.2283], ["Ga", 0.3333, 0.1667, 0.2283], ["Ga", 0.5, 0.5, 0.2283], ["Ga", 0.6667, 0.8333, 0.2283], ["Ga", 0.5, 0.0, 0.2283], ["Ga", 0.6667, 0.3333, 0.2283], ["Ga", 0.8333, 0.6667, 0.2283], ["Ga", 0.8333, 0.1667, 0.2283], ["N", 0.1667, 0.6667, 0.2424], ["N", 0.3333, 1.0, 0.2424], ["N", 0.1667, 0.1667, 0.2424], ["N", 0.3333, 0.5, 0.2424], ["N", 0.5, 0.8333, 0.2424], ["N", 0.5, 0.3333, 0.2424], ["N", 0.6667, 0.6667, 0.2424], ["N", 0.8333, 1.0, 0.2424], ["N", 0.6667, 0.1667, 0.2424], ["N", 0.8333, 0.5, 0.2424], ["N", 0.0, 0.8333, 0.2424], ["N", 1.0, 0.3333, 0.2424], ["H", 0.3333, 1.0, 0.2648], ["H", 0.1667, 0.1667, 0.2648], ["H", 0.3333, 0.5, 0.2648], ["H", 0.5, 0.8333, 0.2648], ["H", 0.6667, 0.6667, 0.2648], ["H", 0.6667, 0.1667, 0.2648], ["H", 0.8333, 0.5, 0.2648], ["H", 0.0, 0.8333, 0.2648], ["H", 1.0, 0.3333, 0.2648], ["Al", 0.3639, 0.5784, 0.9364], ["Al", 0.947, 0.9202, 0.7791], ["O", 0.9061, 0.8072, 0.8101], ["O", 0.4767, 0.7654, 0.7703], ["O", 0.6411, 0.8351, 0.9626], ["N", 0.2829, 0.885, 0.7225], ["N", 0.4248, 0.2201, 0.7481], ["O", 0.6379, 0.4325, 0.8507], ["O", 0.3035, 0.6656, 0.9595], ["N", 0.8883, 0.5475, 0.7475], ["Hf", 0.445, 0.2444, 0.8612], ["Hf", 0.1365, 0.6465, 0.9285], ["O", 0.5022, 0.5583, 0.7376], ["O", 0.8543, 0.1604, 0.9628], ["O", 0.4147, 0.967, 0.7838], ["O", 0.9353, 0.9187, 0.862], ["O", 0.6887, 0.274, 0.7744], ["O", 0.0031, 0.4601, 0.9548], ["O", 0.5404, 0.5259, 0.658], ["Hf", 0.1702, 0.1776, 0.8197], ["O", 0.9699, 0.4937, 0.6518], ["Al", 0.6465, 0.9167, 0.7683], ["O", 0.6363, 0.5252, 0.7826], ["O", 0.7524, 0.8439, 0.7754], ["O", 0.3101, 0.323, 0.7113], ["O", 0.0252, 0.0032, 0.6602], ["Hf", 0.9243, 0.8985, 0.7012], ["O", 0.9938, 0.703, 0.8528], ["O", 0.3626, 0.3246, 0.8984], ["Hf", 0.3134, 0.7579, 0.7943], ["Hf", 0.8238, 0.55, 0.8797], ["O", 0.6723, 0.8538, 0.6564], ["O", 0.9892, 0.7499, 0.6979], ["N", 0.9424, 0.8264, 0.7454], ["O", 0.55, 0.0409, 0.9608], ["O", 0.2318, 0.0625, 0.8519], ["Al", 0.5057, 0.1625, 0.6712], ["N", 0.9908, 0.6988, 0.9088], ["O", 0.2286, 0.5573, 0.7522], ["Hf", 0.6698, 0.7029, 0.9324], ["N", 0.0813, 0.2259, 0.9113], ["O", 0.1202, 0.609, 0.6951], ["O", 0.8354, 0.0064, 0.7115], ["O", 0.8417, 0.1981, 0.6593], ["Hf", 0.7365, 0.6388, 0.7455], ["O", 0.8034, 0.9043, 0.9163], ["N", 0.8141, 0.7041, 0.9601], ["Hf", 0.4978, 0.3578, 0.9276], ["N", 0.777, 0.0492, 0.8556], ["O", 0.4926, 0.7021, 0.9117], ["N", 0.5846, 0.1663, 0.7058], ["Hf", 0.5515, 0.6952, 0.6802], ["N", 0.3385, 0.3453, 0.8431], ["O", 0.9473, 0.0652, 0.8038], ["Hf", 0.7391, 0.3465, 0.7332], ["O", 0.4951, 0.0807, 0.8611], ["Hf", 0.7419, 0.1068, 0.6995], ["Al", 0.4751, 0.3882, 0.7281], ["Al", 0.9796, 0.7025, 0.8147], ["O", 0.0498, 0.0189, 0.9636], ["O", 0.5657, 0.2581, 0.9013], ["Al", 0.6728, 0.49, 0.673], ["O", 0.8475, 0.3945, 0.884], ["O", 0.1472, 0.3061, 0.9618], ["O", 0.1141, 0.9991, 0.9115], ["Hf", 0.4548, 0.0507, 0.7409], ["O", 0.8669, 0.5195, 0.811], ["N", 0.8818, 0.2993, 0.7144], ["Hf", 0.5374, 0.0597, 0.8192], ["Hf", 0.1987, 0.1917, 0.679], ["O", 0.6089, 0.7187, 0.8397], ["O", 0.1071, 0.0738, 0.7149], ["O", 0.2065, 0.5074, 0.9139], ["O", 0.6351, 0.3285, 0.655], ["N", 0.224, 0.3029, 0.7826], ["Hf", 0.2268, 0.172, 0.7515], ["Al", 0.9646, 0.5132, 0.7807], ["O", 0.6856, 0.0094, 0.8023], ["Hf", 0.6971, 0.1823, 0.8794], ["Al", 0.4035, 0.6404, 0.7419], ["Hf", 0.2125, 0.3708, 0.8792], ["O", 0.4683, 0.9929, 0.6578], ["O", 0.3518, 0.1703, 0.6581], ["Hf", 0.9997, 0.8336, 0.9413], ["O", 0.6714, 0.5429, 0.9084], ["N", 0.6538, 0.4606, 0.7128], ["Al", 0.16, 0.1639, 0.94], ["O", 0.8298, 0.6231, 0.6554], ["O", 0.409, 0.8403, 0.8336], ["Hf", 0.6582, 0.388, 0.8059], ["N", 0.0587, 0.2494, 0.8485], ["O", 0.4371, 0.7367, 0.709], ["N", 0.4851, 0.5213, 0.9535], ["O", 0.1636, 0.7922, 0.6541], ["Hf", 0.0178, 0.3881, 0.6807], ["O", 0.6287, 0.0137, 0.7405], ["O", 0.374, 0.6829, 0.6559], ["Hf", 0.9199, 0.0665, 0.8873], ["Hf", 0.0956, 0.8909, 0.8747], ["Hf", 0.7784, 0.887, 0.828], ["Al", 0.9979, 0.2931, 0.9399], ["Hf", 0.3056, 0.7908, 0.6853], ["O", 0.5778, 0.974, 0.9003], ["Hf", 0.069, 0.743, 0.738], ["O", 0.3447, 0.5809, 0.8639], ["O", 0.1384, 0.0293, 0.7837], ["O", 0.7298, 0.2413, 0.8327], ["Hf", 0.8894, 0.2018, 0.8212], ["Hf", 0.4293, 0.545, 0.8295], ["O", 0.2853, 0.5653, 0.8075], ["Al", 0.0052, 0.6541, 0.6699], ["O", 0.476, 0.2106, 0.8171], ["O", 0.3359, 0.2059, 0.9553], ["N", 0.1465, 0.3268, 0.6608], ["O", 0.8264, 0.175, 0.9113], ["Al", 0.1772, 0.4351, 0.7808], ["O", 0.7191, 0.7305, 0.705], ["O", 0.2684, 0.7807, 0.8967], ["N", 0.1079, 0.705, 0.7871], ["Hf", 0.6816, 0.0069, 0.9387], ["O", 0.9994, 0.3776, 0.7902], ["O", 0.1355, 0.7871, 0.9605], ["Hf", 0.4341, 0.7968, 0.879]]}, "definitions": "The barrier for holes is the channel's valence edge less the insulator's, and that for electrons is the insulator's conduction edge less the channel's. By our own rule, the glass's valence edge passes over one filled level for every 20 anions, which in oxides usually puts it 0.2 to 0.7 eV under the highest, and with nitrogen can put it further. Its conduction edge passes over up to as many empty levels that are spread over fewer than ten atoms.", "run_times": ["r²SCAN and HSE06 on the channel's crystal (4 atoms): 11 s on 16 vCPUs (Intel Xeon).", "melt, quench and vibrations of the glass with PET-MAD, 6 runs (107 atoms): 1,385 to 3,462 s each on 4 vCPUs (AMD EPYC, Intel Xeon).", "r²SCAN relaxation of the glass in the DFT code, 6 runs (107 atoms): 176 to 462 s each on 16 vCPUs (AMD EPYC, Intel Xeon).", "levels of the glass in the DFT code, once with HSE06 and twice with dielectric-dependent PBE0, 6 runs (107 atoms): 370 to 725 s each on 16 vCPUs (AMD EPYC, Intel Xeon).", "melt and quench of the insulator on the channel with PET-MAD, 10 runs (291 atoms): 1,362 to 1,567 s each on 16 vCPUs (AMD EPYC).", "r²SCAN relaxation of the stack in the DFT code, 10 runs (381 atoms): 504 to 1,273 s each on 16 vCPUs (Intel Xeon)."]}